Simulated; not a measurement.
{"series": "Short-range repulsion between Zr and another atom", "what_changes": "the other atom's element", "about": "These values are gathered from the members' own records, and the series may have further members that aren't given here. A pair of members is compared in the methods that have both. The methods disagree on it if two put it in opposite orders, each by more than any stated margin, and it's otherwise too close to tell if one is within that margin. Signs are counted likewise. A percentage is null where the mean size is within the margin. Agreement between methods doesn't show that they're right.", "quantities": [{"quantity": "the closest approach at 10 eV, in Å", "methods_and_checks": [{"for": ["H", "He", "Li", "Be", "B", "C", "N", "O", "F", "Ne", "Na", "Mg", "Al", "Si", "P", "S", "Cl", "Ar", "K", "Ca", "Sc", "Ti", "V", "Cr", "Mn", "Fe", "Co", "Ni", "Cu", "Zn", "Ga", "Ge", "As", "Se", "Br", "Kr", "Rb", "Sr", "Y", "Zr", "Nb", "Mo", "Ru", "Rh", "Pd", "Ag", "Cd", "In", "Sn", "Sb", "Te", "I", "Xe", "Cs", "Ba", "La", "Lu", "Ta", "Re", "Os", "Pt", "Au", "Hg", "Tl", "Pb", "Bi"], "about": "All-electron calculations in PySCF, spin-unrestricted, with scalar relativity (spin-free X2C), Gaussian nuclei, density fitting and no spin–orbit coupling. The basis is Dyall's uncontracted all-electron triple-zeta one, to which we added even-tempered diffuse functions, and d and f functions in its gaps. It has no counterpoise correction. Of the functionals, r²SCAN is the main one, and only ωB97M-V has a term for dispersion. At each distance r²SCAN searched the spins and the numbers of filled σ, π, δ and φ orbitals, in the like double-zeta basis, with real orbitals and the symmetry C2v. It moved one electron at a time, tried the neighbouring distances' configurations and orbitals, and tried opposite spins on the two atoms. The other methods ranked up to twelve of its configurations within 2 eV of its lowest, in that basis. Its own lowest few and each of theirs were then run in the triple-zeta basis, where each method gives its lowest. They all start from r²SCAN's orbitals, so they can miss a state that it puts higher or lacks, as where Hartree–Fock would part the two spins further, or slide into another of the same symmetry. No solution's stability was tested, so one may be a saddle point, and too high. For each free atom, up to eight within 2 eV were run in every method. A d-block atom was also run from every high-spin filling of its s and d orbitals, and of their hybrids. Under about 100 eV, Hartree–Fock then made a like search of its own for the pair, and gives the lower of its two results. MP2 and CCSD(T) weren't run on that search's states. The turning point of a head-on collision with that energy in the centre-of-mass frame, by interpolating each method's energies. MP2 and CCSD(T) freeze the inner shells of heavy pairs. Hartree–Fock has no correlation, so it's also tallied apart. Pairs of noble gases missed our check against 26 curves of 14 pairs, which were fitted to the scattering of fast beams between 1954 and 1974, and mostly come from one review (Leonas, Sov. Phys. Usp. 15, 266 (1973)). At the middles of those curves, from 0.4 to 78 eV, r²SCAN's closest approach is off by a mean 5.4% (the mark was 5%, the signed mean is +3.7% and the worst 13%), CCSD(T)'s by 5.4% and the ZBL formula's by 9.7%. In its changes between pairs, of a mean 0.61 Å, r²SCAN is off by 21% (the mark was a third), with the right sign in 219 of the 222 over 0.1 Å. Other pairs are unchecked."}, {"for": ["Tc"], "about": "All-electron calculations in PySCF, spin-unrestricted, with scalar relativity (spin-free X2C), Gaussian nuclei, density fitting and no spin–orbit coupling. The basis is Dyall's uncontracted all-electron triple-zeta one, to which we added even-tempered diffuse functions, and d and f functions in its gaps. It has no counterpoise correction. Of the functionals, r²SCAN is the main one, and only ωB97M-V has a term for dispersion. At each distance r²SCAN searched the spins and the numbers of filled σ, π, δ and φ orbitals, in the like double-zeta basis, with real orbitals and the symmetry C2v. It moved one electron at a time, tried the neighbouring distances' configurations and orbitals, and tried opposite spins on the two atoms. The other methods ranked up to twelve of its configurations within 2 eV of its lowest, in that basis. Its own lowest few and each of theirs were then run in the triple-zeta basis, where each method gives its lowest. They all start from r²SCAN's orbitals, so they can miss a state that it puts higher or lacks, as where Hartree–Fock would part the two spins further, or slide into another of the same symmetry. No solution's stability was tested, so one may be a saddle point, and too high. For each free atom, up to eight within 2 eV were run in every method. A d-block atom was also run from every high-spin filling of its s and d orbitals, and of their hybrids. Under about 100 eV, Hartree–Fock then made a like search of its own for the pair, and gives the lower of its two results. MP2 and CCSD(T) weren't run on that search's states. Since r²SCAN doesn't keep Tc's d⁵s², every method, with MP2 and CCSD(T), was also run under about 15 eV from the free atoms' Hartree–Fock orbitals, with Tc in that state and any spins opposed, and gives its lowest result. The turning point of a head-on collision with that energy in the centre-of-mass frame, by interpolating each method's energies. MP2 and CCSD(T) freeze the inner shells of heavy pairs. Hartree–Fock has no correlation, so it's also tallied apart. Pairs of noble gases missed our check against 26 curves of 14 pairs, which were fitted to the scattering of fast beams between 1954 and 1974, and mostly come from one review (Leonas, Sov. Phys. Usp. 15, 266 (1973)). At the middles of those curves, from 0.4 to 78 eV, r²SCAN's closest approach is off by a mean 5.4% (the mark was 5%, the signed mean is +3.7% and the worst 13%), CCSD(T)'s by 5.4% and the ZBL formula's by 9.7%. In its changes between pairs, of a mean 0.61 Å, r²SCAN is off by 21% (the mark was a third), with the right sign in 219 of the 222 over 0.1 Å. Other pairs are unchecked."}], "members": [{"member": "H", "r²SCAN": 0.971, "LDA": 0.954, "PBE0": 0.965, "ωB97M-V": 0.963, "Hartree–Fock": 0.995, "MP2": 0.965, "CCSD(T)": 0.965}, {"member": "He", "r²SCAN": 1.18, "LDA": 1.15, "PBE0": 1.171, "ωB97M-V": 1.175, "Hartree–Fock": 1.201, "MP2": 1.175, "CCSD(T)": 1.178}, {"member": "Li", "r²SCAN": 1.269, "LDA": 1.228, "PBE0": 1.258, "ωB97M-V": 1.258, "Hartree–Fock": 1.308, "MP2": 1.267, "CCSD(T)": 1.264}, {"member": "Be", "r²SCAN": 1.274, "LDA": 1.231, "PBE0": 1.265, "ωB97M-V": 1.27, "Hartree–Fock": 1.333, "MP2": 1.27, "CCSD(T)": 1.282}, {"member": "B", "r²SCAN": 1.229, "LDA": 1.2, "PBE0": 1.224, "ωB97M-V": 1.227, "Hartree–Fock": 1.28, "MP2": 1.228, "CCSD(T)": 1.239}, {"member": "C", "r²SCAN": 1.181, "LDA": 1.153, "PBE0": 1.173, "ωB97M-V": 1.173, "Hartree–Fock": 1.223, "MP2": 1.172, "CCSD(T)": 1.182}, {"member": "N", "r²SCAN": 1.166, "LDA": 1.142, "PBE0": 1.159, "ωB97M-V": 1.16, "Hartree–Fock": 1.202, "MP2": 1.16, "CCSD(T)": 1.168}, {"member": "O", "r²SCAN": 1.167, "LDA": 1.146, "PBE0": 1.164, "ωB97M-V": 1.168, "Hartree–Fock": 1.198, "MP2": 1.164, "CCSD(T)": 1.171}, {"member": "F", "r²SCAN": 1.241, "LDA": 1.215, "PBE0": 1.236, "ωB97M-V": 1.238, "Hartree–Fock": 1.269, "MP2": 1.235, "CCSD(T)": 1.24}, {"member": "Ne", "r²SCAN": 1.467, "LDA": 1.431, "PBE0": 1.46, "ωB97M-V": 1.462, "Hartree–Fock": 1.49, "MP2": 1.466, "CCSD(T)": 1.467}, {"member": "Na", "r²SCAN": 1.558, "LDA": 1.528, "PBE0": 1.555, "ωB97M-V": 1.561, "Hartree–Fock": 1.597, "MP2": 1.568, "CCSD(T)": 1.566}, {"member": "Mg", "r²SCAN": 1.62, "LDA": 1.581, "PBE0": 1.616, "ωB97M-V": 1.623, "Hartree–Fock": 1.666, "MP2": 1.619, "CCSD(T)": 1.626}, {"member": "Al", "r²SCAN": 1.568, "LDA": 1.531, "PBE0": 1.563, "ωB97M-V": 1.566, "Hartree–Fock": 1.626, "MP2": 1.568, "CCSD(T)": 1.574}, {"member": "Si", "r²SCAN": 1.522, "LDA": 1.488, "PBE0": 1.519, "ωB97M-V": 1.52, "Hartree–Fock": 1.579, "MP2": 1.517, "CCSD(T)": 1.528}, {"member": "P", "r²SCAN": 1.513, "LDA": 1.479, "PBE0": 1.508, "ωB97M-V": 1.508, "Hartree–Fock": 1.575, "MP2": 1.51, "CCSD(T)": 1.518}, {"member": "S", "r²SCAN": 1.496, "LDA": 1.464, "PBE0": 1.491, "ωB97M-V": 1.493, "Hartree–Fock": 1.548, "MP2": 1.488, "CCSD(T)": 1.498}, {"member": "Cl", "r²SCAN": 1.533, "LDA": 1.499, "PBE0": 1.527, "ωB97M-V": 1.532, "Hartree–Fock": 1.582, "MP2": 1.527, "CCSD(T)": 1.537}, {"member": "Ar", "r²SCAN": 1.692, "LDA": 1.649, "PBE0": 1.685, "ωB97M-V": 1.696, "Hartree–Fock": 1.751, "MP2": 1.693, "CCSD(T)": 1.704}, {"member": "K", "r²SCAN": 1.684, "LDA": 1.64, "PBE0": 1.68, "ωB97M-V": 1.694, "Hartree–Fock": 1.771, "MP2": 1.695, "CCSD(T)": 1.708}, {"member": "Ca", "r²SCAN": 1.621, "LDA": 1.582, "PBE0": 1.626, "ωB97M-V": 1.647, "Hartree–Fock": 1.735, "MP2": 1.643, "CCSD(T)": 1.664}, {"member": "Sc", "r²SCAN": 1.529, "LDA": 1.485, "PBE0": 1.527, "ωB97M-V": 1.541, "Hartree–Fock": 1.645, "MP2": 1.519, "CCSD(T)": 1.55}, {"member": "Ti", "r²SCAN": 1.46, "LDA": 1.416, "PBE0": 1.459, "ωB97M-V": 1.472, "Hartree–Fock": 1.598, "MP2": 1.43, "CCSD(T)": 1.473}, {"member": "V", "r²SCAN": 1.423, "LDA": 1.378, "PBE0": 1.423, "ωB97M-V": 1.431, "Hartree–Fock": 1.573, "MP2": 1.365, "CCSD(T)": 1.427}, {"member": "Cr", "r²SCAN": 1.408, "LDA": 1.357, "PBE0": 1.413, "ωB97M-V": 1.416, "Hartree–Fock": 1.58, "MP2": 1.327, "CCSD(T)": 1.405}, {"member": "Mn", "r²SCAN": 1.376, "LDA": 1.33, "PBE0": 1.387, "ωB97M-V": 1.4, "Hartree–Fock": 1.608, "MP2": 1.313, "CCSD(T)": 1.389}, {"member": "Fe", "r²SCAN": 1.349, "LDA": 1.309, "PBE0": 1.358, "ωB97M-V": 1.368, "Hartree–Fock": 1.56, "MP2": 1.288, "CCSD(T)": 1.357}, {"member": "Co", "r²SCAN": 1.371, "LDA": 1.332, "PBE0": 1.381, "ωB97M-V": 1.389, "Hartree–Fock": 1.586, "MP2": 1.315, "CCSD(T)": 1.375}, {"member": "Ni", "r²SCAN": 1.415, "LDA": 1.381, "PBE0": 1.422, "ωB97M-V": 1.431, "Hartree–Fock": 1.591, "MP2": 1.376, "CCSD(T)": 1.421}, {"member": "Cu", "r²SCAN": 1.5, "LDA": 1.473, "PBE0": 1.51, "ωB97M-V": 1.518, "Hartree–Fock": 1.586, "MP2": 1.504, "CCSD(T)": 1.516}, {"member": "Zn", "r²SCAN": 1.623, "LDA": 1.596, "PBE0": 1.633, "ωB97M-V": 1.647, "Hartree–Fock": 1.693, "MP2": 1.629, "CCSD(T)": 1.648}, {"member": "Ga", "r²SCAN": 1.618, "LDA": 1.58, "PBE0": 1.618, "ωB97M-V": 1.625, "Hartree–Fock": 1.691, "MP2": 1.616, "CCSD(T)": 1.627}, {"member": "Ge", "r²SCAN": 1.603, "LDA": 1.569, "PBE0": 1.604, "ωB97M-V": 1.608, "Hartree–Fock": 1.667, "MP2": 1.598, "CCSD(T)": 1.611}, {"member": "As", "r²SCAN": 1.611, "LDA": 1.577, "PBE0": 1.61, "ωB97M-V": 1.613, "Hartree–Fock": 1.679, "MP2": 1.609, "CCSD(T)": 1.619}, {"member": "Se", "r²SCAN": 1.606, "LDA": 1.574, "PBE0": 1.604, "ωB97M-V": 1.608, "Hartree–Fock": 1.662, "MP2": 1.595, "CCSD(T)": 1.608}, {"member": "Br", "r²SCAN": 1.649, "LDA": 1.616, "PBE0": 1.645, "ωB97M-V": 1.651, "Hartree–Fock": 1.701, "MP2": 1.64, "CCSD(T)": 1.652}, {"member": "Kr", "r²SCAN": 1.801, "LDA": 1.757, "PBE0": 1.794, "ωB97M-V": 1.804, "Hartree–Fock": 1.861, "MP2": 1.796, "CCSD(T)": 1.81}, {"member": "Rb", "r²SCAN": 1.793, "LDA": 1.751, "PBE0": 1.787, "ωB97M-V": 1.801, "Hartree–Fock": 1.873, "MP2": 1.796, "CCSD(T)": 1.811}, {"member": "Sr", "r²SCAN": 1.745, "LDA": 1.711, "PBE0": 1.745, "ωB97M-V": 1.77, "Hartree–Fock": 1.842, "MP2": 1.761, "CCSD(T)": 1.78}, {"member": "Y", "r²SCAN": 1.659, "LDA": 1.619, "PBE0": 1.651, "ωB97M-V": 1.664, "Hartree–Fock": 1.75, "MP2": 1.646, "CCSD(T)": 1.672}, {"member": "Zr", "r²SCAN": 1.585, "LDA": 1.545, "PBE0": 1.577, "ωB97M-V": 1.588, "Hartree–Fock": 1.674, "MP2": 1.563, "CCSD(T)": 1.595}, {"member": "Nb", "r²SCAN": 1.541, "LDA": 1.502, "PBE0": 1.534, "ωB97M-V": 1.539, "Hartree–Fock": 1.633, "MP2": 1.507, "CCSD(T)": 1.537}, {"member": "Mo", "r²SCAN": 1.513, "LDA": 1.47, "PBE0": 1.507, "ωB97M-V": 1.51, "Hartree–Fock": 1.629, "MP2": 1.47, "CCSD(T)": 1.508}, {"member": "Tc", "r²SCAN": 1.47, "LDA": 1.436, "PBE0": 1.467, "ωB97M-V": 1.476, "Hartree–Fock": 1.576, "MP2": 1.442, "CCSD(T)": 1.475}, {"member": "Ru", "r²SCAN": 1.46, "LDA": 1.427, "PBE0": 1.459, "ωB97M-V": 1.463, "Hartree–Fock": 1.536, "MP2": 1.433, "CCSD(T)": 1.458}, {"member": "Rh", "r²SCAN": 1.489, "LDA": 1.456, "PBE0": 1.489, "ωB97M-V": 1.492, "Hartree–Fock": 1.562, "MP2": 1.46, "CCSD(T)": 1.486}, {"member": "Pd", "r²SCAN": 1.555, "LDA": 1.528, "PBE0": 1.559, "ωB97M-V": 1.573, "Hartree–Fock": 1.616, "MP2": 1.543, "CCSD(T)": 1.561}, {"member": "Ag", "r²SCAN": 1.676, "LDA": 1.638, "PBE0": 1.68, "ωB97M-V": 1.691, "Hartree–Fock": 1.755, "MP2": 1.666, "CCSD(T)": 1.686}, {"member": "Cd", "r²SCAN": 1.781, "LDA": 1.747, "PBE0": 1.785, "ωB97M-V": 1.799, "Hartree–Fock": 1.844, "MP2": 1.785, "CCSD(T)": 1.803}, {"member": "In", "r²SCAN": 1.786, "LDA": 1.743, "PBE0": 1.784, "ωB97M-V": 1.791, "Hartree–Fock": 1.853, "MP2": 1.785, "CCSD(T)": 1.795}, {"member": "Sn", "r²SCAN": 1.769, "LDA": 1.732, "PBE0": 1.769, "ωB97M-V": 1.779, "Hartree–Fock": 1.845, "MP2": 1.765, "CCSD(T)": 1.78}, {"member": "Sb", "r²SCAN": 1.778, "LDA": 1.741, "PBE0": 1.776, "ωB97M-V": 1.786, "Hartree–Fock": 1.85, "MP2": 1.777, "CCSD(T)": 1.788}, {"member": "Te", "r²SCAN": 1.772, "LDA": 1.736, "PBE0": 1.769, "ωB97M-V": 1.775, "Hartree–Fock": 1.835, "MP2": 1.76, "CCSD(T)": 1.774}, {"member": "I", "r²SCAN": 1.807, "LDA": 1.769, "PBE0": 1.801, "ωB97M-V": 1.809, "Hartree–Fock": 1.866, "MP2": 1.795, "CCSD(T)": 1.81}, {"member": "Xe", "r²SCAN": 1.932, "LDA": 1.886, "PBE0": 1.923, "ωB97M-V": 1.934, "Hartree–Fock": 1.997, "MP2": 1.922, "CCSD(T)": 1.939}, {"member": "Cs", "r²SCAN": 1.892, "LDA": 1.852, "PBE0": 1.886, "ωB97M-V": 1.9, "Hartree–Fock": 1.98, "MP2": 1.892, "CCSD(T)": 1.91}, {"member": "Ba", "r²SCAN": 1.818, "LDA": 1.786, "PBE0": 1.82, "ωB97M-V": 1.839, "Hartree–Fock": 1.917, "MP2": 1.83, "CCSD(T)": 1.852}, {"member": "La", "r²SCAN": 1.725, "LDA": 1.683, "PBE0": 1.72, "ωB97M-V": 1.728, "Hartree–Fock": 1.832, "MP2": 1.722, "CCSD(T)": 1.749}, {"member": "Lu", "r²SCAN": 1.654, "LDA": 1.616, "PBE0": 1.658, "ωB97M-V": 1.67, "Hartree–Fock": 1.752, "MP2": 1.636, "CCSD(T)": 1.673}, {"member": "Ta", "r²SCAN": 1.574, "LDA": 1.537, "PBE0": 1.572, "ωB97M-V": 1.586, "Hartree–Fock": 1.659, "MP2": 1.539, "CCSD(T)": 1.58}, {"member": "Re", "r²SCAN": 1.525, "LDA": 1.492, "PBE0": 1.525, "ωB97M-V": 1.538, "Hartree–Fock": 1.641, "MP2": 1.504, "CCSD(T)": 1.536}, {"member": "Os", "r²SCAN": 1.507, "LDA": 1.476, "PBE0": 1.506, "ωB97M-V": 1.517, "Hartree–Fock": 1.585, "MP2": 1.492, "CCSD(T)": 1.512}, {"member": "Pt", "r²SCAN": 1.574, "LDA": 1.547, "PBE0": 1.576, "ωB97M-V": 1.586, "Hartree–Fock": 1.639, "MP2": 1.561, "CCSD(T)": 1.582}, {"member": "Au", "r²SCAN": 1.679, "LDA": 1.649, "PBE0": 1.685, "ωB97M-V": 1.697, "Hartree–Fock": 1.753, "MP2": 1.675, "CCSD(T)": 1.698}, {"member": "Hg", "r²SCAN": 1.811, "LDA": 1.778, "PBE0": 1.815, "ωB97M-V": 1.83, "Hartree–Fock": 1.875, "MP2": 1.817, "CCSD(T)": 1.838}, {"member": "Tl", "r²SCAN": 1.831, "LDA": 1.791, "PBE0": 1.831, "ωB97M-V": 1.841, "Hartree–Fock": 1.892, "MP2": 1.836, "CCSD(T)": 1.846}, {"member": "Pb", "r²SCAN": 1.824, "LDA": 1.782, "PBE0": 1.821, "ωB97M-V": 1.831, "Hartree–Fock": 1.901, "MP2": 1.816, "CCSD(T)": 1.829}, {"member": "Bi", "r²SCAN": 1.84, "LDA": 1.798, "PBE0": 1.835, "ωB97M-V": 1.844, "Hartree–Fock": 1.912, "MP2": 1.832, "CCSD(T)": 1.845}], "agreement": {"margin": 0.005, "all methods but Hartree–Fock": {"on_each_member's_sign": {"agree": 67, "disagree": 0}, "on_each_pair's_order": {"agree": 2113, "disagree": 35, "too_close_to_tell": 63}}, "all methods": {"on_each_member's_sign": {"agree": 67, "disagree": 0}, "on_each_pair's_order": {"agree": 2002, "disagree": 122, "too_close_to_tell": 87}}, "LDA against r²SCAN": {"on_each_member's_sign": {"agree": 67, "disagree": 0}, "on_each_pair's_order": {"agree": 2158, "disagree": 1, "too_close_to_tell": 52}, "mean_difference": -0.036, "mean_absolute_difference_as_percent_of_the_mean_size": 2.3, "mean_absolute_difference_in_changes_between_members_as_percent_of_their_mean_size": 3.2}, "PBE0 against r²SCAN": {"on_each_member's_sign": {"agree": 67, "disagree": 0}, "on_each_pair's_order": {"agree": 2160, "disagree": 0, "too_close_to_tell": 51}, "mean_difference": -0.0017, "mean_absolute_difference_as_percent_of_the_mean_size": 0.3, "mean_absolute_difference_in_changes_between_members_as_percent_of_their_mean_size": 2.6}, "ωB97M-V against r²SCAN": {"on_each_member's_sign": {"agree": 67, "disagree": 0}, "on_each_pair's_order": {"agree": 2144, "disagree": 8, "too_close_to_tell": 59}, "mean_difference": 0.00663, "mean_absolute_difference_as_percent_of_the_mean_size": 0.6, "mean_absolute_difference_in_changes_between_members_as_percent_of_their_mean_size": 4.4}, "MP2 against r²SCAN": {"on_each_member's_sign": {"agree": 67, "disagree": 0}, "on_each_pair's_order": {"agree": 2143, "disagree": 16, "too_close_to_tell": 52}, "mean_difference": -0.0117, "mean_absolute_difference_as_percent_of_the_mean_size": 0.9, "mean_absolute_difference_in_changes_between_members_as_percent_of_their_mean_size": 8.7}, "CCSD(T) against r²SCAN": {"on_each_member's_sign": {"agree": 67, "disagree": 0}, "on_each_pair's_order": {"agree": 2158, "disagree": 9, "too_close_to_tell": 44}, "mean_difference": 0.00919, "mean_absolute_difference_as_percent_of_the_mean_size": 0.6, "mean_absolute_difference_in_changes_between_members_as_percent_of_their_mean_size": 4.6}, "Hartree–Fock against r²SCAN": {"on_each_member's_sign": {"agree": 67, "disagree": 0}, "on_each_pair's_order": {"agree": 2042, "disagree": 93, "too_close_to_tell": 76}, "mean_difference": 0.081, "mean_absolute_difference_as_percent_of_the_mean_size": 5.2, "mean_absolute_difference_in_changes_between_members_as_percent_of_their_mean_size": 19.2}}}, {"quantity": "the closest approach at 100 eV, in Å", "methods_and_checks": [{"for": ["H", "He", "Li", "Be", "B", "C", "N", "O", "F", "Ne", "Na", "Mg", "Al", "Si", "P", "S", "Cl", "Ar", "K", "Ca", "Sc", "Ti", "V", "Cr", "Mn", "Fe", "Co", "Ni", "Cu", "Zn", "Ga", "Ge", "As", "Se", "Br", "Kr", "Rb", "Sr", "Y", "Zr", "Nb", "Mo", "Ru", "Rh", "Pd", "Ag", "Cd", "In", "Sn", "Sb", "Te", "I", "Xe", "Cs", "Ba", "La", "Lu", "Ta", "Re", "Os", "Pt", "Au", "Hg", "Tl", "Pb", "Bi"], "about": "All-electron calculations in PySCF, spin-unrestricted, with scalar relativity (spin-free X2C), Gaussian nuclei, density fitting and no spin–orbit coupling. The basis is Dyall's uncontracted all-electron triple-zeta one, to which we added even-tempered diffuse functions, and d and f functions in its gaps. It has no counterpoise correction. Of the functionals, r²SCAN is the main one, and only ωB97M-V has a term for dispersion. At each distance r²SCAN searched the spins and the numbers of filled σ, π, δ and φ orbitals, in the like double-zeta basis, with real orbitals and the symmetry C2v. It moved one electron at a time, tried the neighbouring distances' configurations and orbitals, and tried opposite spins on the two atoms. The other methods ranked up to twelve of its configurations within 2 eV of its lowest, in that basis. Its own lowest few and each of theirs were then run in the triple-zeta basis, where each method gives its lowest. They all start from r²SCAN's orbitals, so they can miss a state that it puts higher or lacks, as where Hartree–Fock would part the two spins further, or slide into another of the same symmetry. No solution's stability was tested, so one may be a saddle point, and too high. For each free atom, up to eight within 2 eV were run in every method. A d-block atom was also run from every high-spin filling of its s and d orbitals, and of their hybrids. Under about 100 eV, Hartree–Fock then made a like search of its own for the pair, and gives the lower of its two results. MP2 and CCSD(T) weren't run on that search's states. The turning point of a head-on collision with that energy in the centre-of-mass frame, by interpolating each method's energies. MP2 and CCSD(T) freeze the inner shells of heavy pairs. Hartree–Fock has no correlation, so it's also tallied apart. Pairs of noble gases missed our check against 26 curves of 14 pairs, which were fitted to the scattering of fast beams between 1954 and 1974, and mostly come from one review (Leonas, Sov. Phys. Usp. 15, 266 (1973)). At the middles of those curves, from 0.4 to 78 eV, r²SCAN's closest approach is off by a mean 5.4% (the mark was 5%, the signed mean is +3.7% and the worst 13%), CCSD(T)'s by 5.4% and the ZBL formula's by 9.7%. In its changes between pairs, of a mean 0.61 Å, r²SCAN is off by 21% (the mark was a third), with the right sign in 219 of the 222 over 0.1 Å. Other pairs are unchecked."}, {"for": ["Tc"], "about": "All-electron calculations in PySCF, spin-unrestricted, with scalar relativity (spin-free X2C), Gaussian nuclei, density fitting and no spin–orbit coupling. The basis is Dyall's uncontracted all-electron triple-zeta one, to which we added even-tempered diffuse functions, and d and f functions in its gaps. It has no counterpoise correction. Of the functionals, r²SCAN is the main one, and only ωB97M-V has a term for dispersion. At each distance r²SCAN searched the spins and the numbers of filled σ, π, δ and φ orbitals, in the like double-zeta basis, with real orbitals and the symmetry C2v. It moved one electron at a time, tried the neighbouring distances' configurations and orbitals, and tried opposite spins on the two atoms. The other methods ranked up to twelve of its configurations within 2 eV of its lowest, in that basis. Its own lowest few and each of theirs were then run in the triple-zeta basis, where each method gives its lowest. They all start from r²SCAN's orbitals, so they can miss a state that it puts higher or lacks, as where Hartree–Fock would part the two spins further, or slide into another of the same symmetry. No solution's stability was tested, so one may be a saddle point, and too high. For each free atom, up to eight within 2 eV were run in every method. A d-block atom was also run from every high-spin filling of its s and d orbitals, and of their hybrids. Under about 100 eV, Hartree–Fock then made a like search of its own for the pair, and gives the lower of its two results. MP2 and CCSD(T) weren't run on that search's states. Since r²SCAN doesn't keep Tc's d⁵s², every method, with MP2 and CCSD(T), was also run under about 15 eV from the free atoms' Hartree–Fock orbitals, with Tc in that state and any spins opposed, and gives its lowest result. The turning point of a head-on collision with that energy in the centre-of-mass frame, by interpolating each method's energies. MP2 and CCSD(T) freeze the inner shells of heavy pairs. Hartree–Fock has no correlation, so it's also tallied apart. Pairs of noble gases missed our check against 26 curves of 14 pairs, which were fitted to the scattering of fast beams between 1954 and 1974, and mostly come from one review (Leonas, Sov. Phys. Usp. 15, 266 (1973)). At the middles of those curves, from 0.4 to 78 eV, r²SCAN's closest approach is off by a mean 5.4% (the mark was 5%, the signed mean is +3.7% and the worst 13%), CCSD(T)'s by 5.4% and the ZBL formula's by 9.7%. In its changes between pairs, of a mean 0.61 Å, r²SCAN is off by 21% (the mark was a third), with the right sign in 219 of the 222 over 0.1 Å. Other pairs are unchecked."}], "members": [{"member": "H", "r²SCAN": 0.52, "LDA": 0.518, "PBE0": 0.519, "ωB97M-V": 0.519, "Hartree–Fock": 0.523, "MP2": 0.52, "CCSD(T)": 0.52}, {"member": "He", "r²SCAN": 0.642, "LDA": 0.639, "PBE0": 0.641, "ωB97M-V": 0.641, "Hartree–Fock": 0.644, "MP2": 0.642, "CCSD(T)": 0.642}, {"member": "Li", "r²SCAN": 0.72, "LDA": 0.714, "PBE0": 0.719, "ωB97M-V": 0.719, "Hartree–Fock": 0.726, "MP2": 0.719, "CCSD(T)": 0.719}, {"member": "Be", "r²SCAN": 0.77, "LDA": 0.763, "PBE0": 0.769, "ωB97M-V": 0.769, "Hartree–Fock": 0.777, "MP2": 0.769, "CCSD(T)": 0.771}, {"member": "B", "r²SCAN": 0.797, "LDA": 0.791, "PBE0": 0.796, "ωB97M-V": 0.797, "Hartree–Fock": 0.803, "MP2": 0.797, "CCSD(T)": 0.799}, {"member": "C", "r²SCAN": 0.813, "LDA": 0.807, "PBE0": 0.812, "ωB97M-V": 0.813, "Hartree–Fock": 0.818, "MP2": 0.813, "CCSD(T)": 0.814}, {"member": "N", "r²SCAN": 0.825, "LDA": 0.82, "PBE0": 0.825, "ωB97M-V": 0.826, "Hartree–Fock": 0.832, "MP2": 0.826, "CCSD(T)": 0.827}, {"member": "O", "r²SCAN": 0.834, "LDA": 0.829, "PBE0": 0.833, "ωB97M-V": 0.834, "Hartree–Fock": 0.839, "MP2": 0.834, "CCSD(T)": 0.835}, {"member": "F", "r²SCAN": 0.855, "LDA": 0.85, "PBE0": 0.854, "ωB97M-V": 0.856, "Hartree–Fock": 0.859, "MP2": 0.855, "CCSD(T)": 0.856}, {"member": "Ne", "r²SCAN": 0.905, "LDA": 0.899, "PBE0": 0.903, "ωB97M-V": 0.904, "Hartree–Fock": 0.906, "MP2": 0.905, "CCSD(T)": 0.904}, {"member": "Na", "r²SCAN": 0.949, "LDA": 0.942, "PBE0": 0.948, "ωB97M-V": 0.949, "Hartree–Fock": 0.956, "MP2": 0.95, "CCSD(T)": 0.949}, {"member": "Mg", "r²SCAN": 0.993, "LDA": 0.986, "PBE0": 0.993, "ωB97M-V": 0.995, "Hartree–Fock": 1.001, "MP2": 0.994, "CCSD(T)": 0.995}, {"member": "Al", "r²SCAN": 1.015, "LDA": 1.008, "PBE0": 1.014, "ωB97M-V": 1.016, "Hartree–Fock": 1.023, "MP2": 1.015, "CCSD(T)": 1.017}, {"member": "Si", "r²SCAN": 1.022, "LDA": 1.015, "PBE0": 1.021, "ωB97M-V": 1.022, "Hartree–Fock": 1.033, "MP2": 1.022, "CCSD(T)": 1.024}, {"member": "P", "r²SCAN": 1.029, "LDA": 1.021, "PBE0": 1.028, "ωB97M-V": 1.029, "Hartree–Fock": 1.039, "MP2": 1.028, "CCSD(T)": 1.03}, {"member": "S", "r²SCAN": 1.034, "LDA": 1.026, "PBE0": 1.033, "ωB97M-V": 1.035, "Hartree–Fock": 1.044, "MP2": 1.035, "CCSD(T)": 1.037}, {"member": "Cl", "r²SCAN": 1.047, "LDA": 1.038, "PBE0": 1.046, "ωB97M-V": 1.048, "Hartree–Fock": 1.057, "MP2": 1.046, "CCSD(T)": 1.05}, {"member": "Ar", "r²SCAN": 1.071, "LDA": 1.062, "PBE0": 1.07, "ωB97M-V": 1.073, "Hartree–Fock": 1.083, "MP2": 1.072, "CCSD(T)": 1.075}, {"member": "K", "r²SCAN": 1.072, "LDA": 1.064, "PBE0": 1.072, "ωB97M-V": 1.074, "Hartree–Fock": 1.087, "MP2": 1.074, "CCSD(T)": 1.077}, {"member": "Ca", "r²SCAN": 1.063, "LDA": 1.056, "PBE0": 1.064, "ωB97M-V": 1.067, "Hartree–Fock": 1.081, "MP2": 1.065, "CCSD(T)": 1.07}, {"member": "Sc", "r²SCAN": 1.046, "LDA": 1.038, "PBE0": 1.046, "ωB97M-V": 1.049, "Hartree–Fock": 1.063, "MP2": 1.046, "CCSD(T)": 1.051}, {"member": "Ti", "r²SCAN": 1.031, "LDA": 1.022, "PBE0": 1.03, "ωB97M-V": 1.033, "Hartree–Fock": 1.047, "MP2": 1.027, "CCSD(T)": 1.034}, {"member": "V", "r²SCAN": 1.015, "LDA": 1.007, "PBE0": 1.015, "ωB97M-V": 1.016, "Hartree–Fock": 1.032, "MP2": 1.009, "CCSD(T)": 1.016}, {"member": "Cr", "r²SCAN": 1.002, "LDA": 0.993, "PBE0": 1.001, "ωB97M-V": 1.002, "Hartree–Fock": 1.019, "MP2": 0.994, "CCSD(T)": 1.002}, {"member": "Mn", "r²SCAN": 0.993, "LDA": 0.986, "PBE0": 0.993, "ωB97M-V": 0.995, "Hartree–Fock": 1.011, "MP2": 0.988, "CCSD(T)": 0.996}, {"member": "Fe", "r²SCAN": 0.988, "LDA": 0.981, "PBE0": 0.988, "ωB97M-V": 0.989, "Hartree–Fock": 1.003, "MP2": 0.982, "CCSD(T)": 0.989}, {"member": "Co", "r²SCAN": 0.993, "LDA": 0.986, "PBE0": 0.993, "ωB97M-V": 0.995, "Hartree–Fock": 1.005, "MP2": 0.989, "CCSD(T)": 0.994}, {"member": "Ni", "r²SCAN": 1.005, "LDA": 1.0, "PBE0": 1.005, "ωB97M-V": 1.007, "Hartree–Fock": 1.015, "MP2": 1.003, "CCSD(T)": 1.006}, {"member": "Cu", "r²SCAN": 1.027, "LDA": 1.023, "PBE0": 1.028, "ωB97M-V": 1.029, "Hartree–Fock": 1.032, "MP2": 1.029, "CCSD(T)": 1.029}, {"member": "Zn", "r²SCAN": 1.057, "LDA": 1.053, "PBE0": 1.058, "ωB97M-V": 1.059, "Hartree–Fock": 1.064, "MP2": 1.056, "CCSD(T)": 1.059}, {"member": "Ga", "r²SCAN": 1.078, "LDA": 1.072, "PBE0": 1.079, "ωB97M-V": 1.08, "Hartree–Fock": 1.089, "MP2": 1.077, "CCSD(T)": 1.08}, {"member": "Ge", "r²SCAN": 1.093, "LDA": 1.087, "PBE0": 1.093, "ωB97M-V": 1.095, "Hartree–Fock": 1.105, "MP2": 1.092, "CCSD(T)": 1.096}, {"member": "As", "r²SCAN": 1.11, "LDA": 1.102, "PBE0": 1.11, "ωB97M-V": 1.112, "Hartree–Fock": 1.122, "MP2": 1.11, "CCSD(T)": 1.113}, {"member": "Se", "r²SCAN": 1.125, "LDA": 1.118, "PBE0": 1.125, "ωB97M-V": 1.127, "Hartree–Fock": 1.138, "MP2": 1.125, "CCSD(T)": 1.128}, {"member": "Br", "r²SCAN": 1.147, "LDA": 1.138, "PBE0": 1.146, "ωB97M-V": 1.149, "Hartree–Fock": 1.158, "MP2": 1.145, "CCSD(T)": 1.149}, {"member": "Kr", "r²SCAN": 1.176, "LDA": 1.167, "PBE0": 1.175, "ωB97M-V": 1.178, "Hartree–Fock": 1.188, "MP2": 1.175, "CCSD(T)": 1.179}, {"member": "Rb", "r²SCAN": 1.181, "LDA": 1.172, "PBE0": 1.18, "ωB97M-V": 1.183, "Hartree–Fock": 1.196, "MP2": 1.18, "CCSD(T)": 1.184}, {"member": "Sr", "r²SCAN": 1.176, "LDA": 1.169, "PBE0": 1.176, "ωB97M-V": 1.179, "Hartree–Fock": 1.191, "MP2": 1.178, "CCSD(T)": 1.182}, {"member": "Y", "r²SCAN": 1.162, "LDA": 1.154, "PBE0": 1.161, "ωB97M-V": 1.164, "Hartree–Fock": 1.176, "MP2": 1.162, "CCSD(T)": 1.166}, {"member": "Zr", "r²SCAN": 1.147, "LDA": 1.139, "PBE0": 1.146, "ωB97M-V": 1.148, "Hartree–Fock": 1.161, "MP2": 1.145, "CCSD(T)": 1.151}, {"member": "Nb", "r²SCAN": 1.133, "LDA": 1.125, "PBE0": 1.132, "ωB97M-V": 1.133, "Hartree–Fock": 1.147, "MP2": 1.13, "CCSD(T)": 1.135}, {"member": "Mo", "r²SCAN": 1.12, "LDA": 1.112, "PBE0": 1.119, "ωB97M-V": 1.119, "Hartree–Fock": 1.134, "MP2": 1.116, "CCSD(T)": 1.121}, {"member": "Tc", "r²SCAN": 1.111, "LDA": 1.103, "PBE0": 1.109, "ωB97M-V": 1.111, "Hartree–Fock": 1.123, "MP2": 1.108, "CCSD(T)": 1.113}, {"member": "Ru", "r²SCAN": 1.108, "LDA": 1.101, "PBE0": 1.107, "ωB97M-V": 1.108, "Hartree–Fock": 1.118, "MP2": 1.105, "CCSD(T)": 1.109}, {"member": "Rh", "r²SCAN": 1.114, "LDA": 1.108, "PBE0": 1.114, "ωB97M-V": 1.115, "Hartree–Fock": 1.123, "MP2": 1.111, "CCSD(T)": 1.115}, {"member": "Pd", "r²SCAN": 1.13, "LDA": 1.125, "PBE0": 1.13, "ωB97M-V": 1.132, "Hartree–Fock": 1.135, "MP2": 1.128, "CCSD(T)": 1.131}, {"member": "Ag", "r²SCAN": 1.153, "LDA": 1.148, "PBE0": 1.153, "ωB97M-V": 1.154, "Hartree–Fock": 1.16, "MP2": 1.152, "CCSD(T)": 1.155}, {"member": "Cd", "r²SCAN": 1.179, "LDA": 1.173, "PBE0": 1.178, "ωB97M-V": 1.18, "Hartree–Fock": 1.186, "MP2": 1.179, "CCSD(T)": 1.181}, {"member": "In", "r²SCAN": 1.198, "LDA": 1.19, "PBE0": 1.197, "ωB97M-V": 1.199, "Hartree–Fock": 1.206, "MP2": 1.198, "CCSD(T)": 1.201}, {"member": "Sn", "r²SCAN": 1.212, "LDA": 1.203, "PBE0": 1.211, "ωB97M-V": 1.212, "Hartree–Fock": 1.224, "MP2": 1.21, "CCSD(T)": 1.214}, {"member": "Sb", "r²SCAN": 1.226, "LDA": 1.217, "PBE0": 1.225, "ωB97M-V": 1.227, "Hartree–Fock": 1.239, "MP2": 1.225, "CCSD(T)": 1.229}, {"member": "Te", "r²SCAN": 1.239, "LDA": 1.229, "PBE0": 1.238, "ωB97M-V": 1.24, "Hartree–Fock": 1.252, "MP2": 1.237, "CCSD(T)": 1.242}, {"member": "I", "r²SCAN": 1.256, "LDA": 1.245, "PBE0": 1.254, "ωB97M-V": 1.257, "Hartree–Fock": 1.269, "MP2": 1.254, "CCSD(T)": 1.258}, {"member": "Xe", "r²SCAN": 1.278, "LDA": 1.267, "PBE0": 1.277, "ωB97M-V": 1.28, "Hartree–Fock": 1.293, "MP2": 1.277, "CCSD(T)": 1.282}, {"member": "Cs", "r²SCAN": 1.276, "LDA": 1.265, "PBE0": 1.275, "ωB97M-V": 1.278, "Hartree–Fock": 1.294, "MP2": 1.277, "CCSD(T)": 1.282}, {"member": "Ba", "r²SCAN": 1.26, "LDA": 1.251, "PBE0": 1.261, "ωB97M-V": 1.264, "Hartree–Fock": 1.282, "MP2": 1.265, "CCSD(T)": 1.269}, {"member": "La", "r²SCAN": 1.235, "LDA": 1.224, "PBE0": 1.235, "ωB97M-V": 1.238, "Hartree–Fock": 1.261, "MP2": 1.239, "CCSD(T)": 1.245}, {"member": "Lu", "r²SCAN": 1.162, "LDA": 1.156, "PBE0": 1.164, "ωB97M-V": 1.166, "Hartree–Fock": 1.179}, {"member": "Ta", "r²SCAN": 1.159, "LDA": 1.152, "PBE0": 1.159, "ωB97M-V": 1.161, "Hartree–Fock": 1.174, "MP2": 1.153, "CCSD(T)": 1.161}, {"member": "Re", "r²SCAN": 1.153, "LDA": 1.146, "PBE0": 1.153, "ωB97M-V": 1.154, "Hartree–Fock": 1.166, "MP2": 1.152, "CCSD(T)": 1.156}, {"member": "Os", "r²SCAN": 1.153, "LDA": 1.146, "PBE0": 1.153, "ωB97M-V": 1.154, "Hartree–Fock": 1.164, "MP2": 1.151, "CCSD(T)": 1.155}, {"member": "Pt", "r²SCAN": 1.175, "LDA": 1.169, "PBE0": 1.175, "ωB97M-V": 1.176, "Hartree–Fock": 1.182, "MP2": 1.173, "CCSD(T)": 1.176}, {"member": "Au", "r²SCAN": 1.199, "LDA": 1.193, "PBE0": 1.198, "ωB97M-V": 1.2, "Hartree–Fock": 1.205, "MP2": 1.198, "CCSD(T)": 1.201}, {"member": "Hg", "r²SCAN": 1.227, "LDA": 1.221, "PBE0": 1.226, "ωB97M-V": 1.228, "Hartree–Fock": 1.233, "MP2": 1.228, "CCSD(T)": 1.23}, {"member": "Tl", "r²SCAN": 1.245, "LDA": 1.237, "PBE0": 1.244, "ωB97M-V": 1.245, "Hartree–Fock": 1.252, "MP2": 1.245, "CCSD(T)": 1.248}, {"member": "Pb", "r²SCAN": 1.26, "LDA": 1.251, "PBE0": 1.258, "ωB97M-V": 1.26, "Hartree–Fock": 1.271, "MP2": 1.258, "CCSD(T)": 1.262}, {"member": "Bi", "r²SCAN": 1.275, "LDA": 1.266, "PBE0": 1.273, "ωB97M-V": 1.276, "Hartree–Fock": 1.287, "MP2": 1.274, "CCSD(T)": 1.277}], "agreement": {"margin": 0.005, "all methods but Hartree–Fock": {"on_each_member's_sign": {"agree": 67, "disagree": 0}, "on_each_pair's_order": {"agree": 2139, "disagree": 0, "too_close_to_tell": 72}}, "all methods": {"on_each_member's_sign": {"agree": 67, "disagree": 0}, "on_each_pair's_order": {"agree": 2130, "disagree": 3, "too_close_to_tell": 78}}, "LDA against r²SCAN": {"on_each_member's_sign": {"agree": 67, "disagree": 0}, "on_each_pair's_order": {"agree": 2156, "disagree": 0, "too_close_to_tell": 55}, "mean_difference": -0.00725, "mean_absolute_difference_as_percent_of_the_mean_size": 0.7, "mean_absolute_difference_in_changes_between_members_as_percent_of_their_mean_size": 1.2}, "PBE0 against r²SCAN": {"on_each_member's_sign": {"agree": 67, "disagree": 0}, "on_each_pair's_order": {"agree": 2159, "disagree": 0, "too_close_to_tell": 52}, "mean_difference": -0.000567, "mean_absolute_difference_as_percent_of_the_mean_size": 0.1, "mean_absolute_difference_in_changes_between_members_as_percent_of_their_mean_size": 0.5}, "ωB97M-V against r²SCAN": {"on_each_member's_sign": {"agree": 67, "disagree": 0}, "on_each_pair's_order": {"agree": 2157, "disagree": 0, "too_close_to_tell": 54}, "mean_difference": 0.00116, "mean_absolute_difference_as_percent_of_the_mean_size": 0.1, "mean_absolute_difference_in_changes_between_members_as_percent_of_their_mean_size": 0.8}, "MP2 against r²SCAN": {"on_each_member's_sign": {"agree": 66, "disagree": 0}, "on_each_pair's_order": {"agree": 2088, "disagree": 0, "too_close_to_tell": 57}, "mean_difference": -0.001, "mean_absolute_difference_as_percent_of_the_mean_size": 0.2, "mean_absolute_difference_in_changes_between_members_as_percent_of_their_mean_size": 1.4}, "CCSD(T) against r²SCAN": {"on_each_member's_sign": {"agree": 66, "disagree": 0}, "on_each_pair's_order": {"agree": 2090, "disagree": 0, "too_close_to_tell": 55}, "mean_difference": 0.00244, "mean_absolute_difference_as_percent_of_the_mean_size": 0.2, "mean_absolute_difference_in_changes_between_members_as_percent_of_their_mean_size": 1.2}, "Hartree–Fock against r²SCAN": {"on_each_member's_sign": {"agree": 67, "disagree": 0}, "on_each_pair's_order": {"agree": 2145, "disagree": 1, "too_close_to_tell": 65}, "mean_difference": 0.0111, "mean_absolute_difference_as_percent_of_the_mean_size": 1.0, "mean_absolute_difference_in_changes_between_members_as_percent_of_their_mean_size": 3.2}}}, {"quantity": "the closest approach at 100 eV less the ZBL formula's, in % of that", "methods_and_checks": [{"for": ["H", "He", "Li", "Be", "B", "C", "N", "O", "F", "Ne", "Na", "Mg", "Al", "Si", "P", "S", "Cl", "Ar", "K", "Ca", "Sc", "Ti", "V", "Cr", "Mn", "Fe", "Co", "Ni", "Cu", "Zn", "Ga", "Ge", "As", "Se", "Br", "Kr", "Rb", "Sr", "Y", "Zr", "Nb", "Mo", "Ru", "Rh", "Pd", "Ag", "Cd", "In", "Sn", "Sb", "Te", "I", "Xe", "Cs", "Ba", "La", "Lu", "Ta", "Re", "Os", "Pt", "Au", "Hg", "Tl", "Pb", "Bi"], "about": "All-electron calculations in PySCF, spin-unrestricted, with scalar relativity (spin-free X2C), Gaussian nuclei, density fitting and no spin–orbit coupling. The basis is Dyall's uncontracted all-electron triple-zeta one, to which we added even-tempered diffuse functions, and d and f functions in its gaps. It has no counterpoise correction. Of the functionals, r²SCAN is the main one, and only ωB97M-V has a term for dispersion. At each distance r²SCAN searched the spins and the numbers of filled σ, π, δ and φ orbitals, in the like double-zeta basis, with real orbitals and the symmetry C2v. It moved one electron at a time, tried the neighbouring distances' configurations and orbitals, and tried opposite spins on the two atoms. The other methods ranked up to twelve of its configurations within 2 eV of its lowest, in that basis. Its own lowest few and each of theirs were then run in the triple-zeta basis, where each method gives its lowest. They all start from r²SCAN's orbitals, so they can miss a state that it puts higher or lacks, as where Hartree–Fock would part the two spins further, or slide into another of the same symmetry. No solution's stability was tested, so one may be a saddle point, and too high. For each free atom, up to eight within 2 eV were run in every method. A d-block atom was also run from every high-spin filling of its s and d orbitals, and of their hybrids. Under about 100 eV, Hartree–Fock then made a like search of its own for the pair, and gives the lower of its two results. MP2 and CCSD(T) weren't run on that search's states. The turning point of a head-on collision with that energy in the centre-of-mass frame, by interpolating each method's energies. MP2 and CCSD(T) freeze the inner shells of heavy pairs. Hartree–Fock has no correlation, so it's also tallied apart. Pairs of noble gases missed our check against 26 curves of 14 pairs, which were fitted to the scattering of fast beams between 1954 and 1974, and mostly come from one review (Leonas, Sov. Phys. Usp. 15, 266 (1973)). At the middles of those curves, from 0.4 to 78 eV, r²SCAN's closest approach is off by a mean 5.4% (the mark was 5%, the signed mean is +3.7% and the worst 13%), CCSD(T)'s by 5.4% and the ZBL formula's by 9.7%. In its changes between pairs, of a mean 0.61 Å, r²SCAN is off by 21% (the mark was a third), with the right sign in 219 of the 222 over 0.1 Å. Other pairs are unchecked."}, {"for": ["Tc"], "about": "All-electron calculations in PySCF, spin-unrestricted, with scalar relativity (spin-free X2C), Gaussian nuclei, density fitting and no spin–orbit coupling. The basis is Dyall's uncontracted all-electron triple-zeta one, to which we added even-tempered diffuse functions, and d and f functions in its gaps. It has no counterpoise correction. Of the functionals, r²SCAN is the main one, and only ωB97M-V has a term for dispersion. At each distance r²SCAN searched the spins and the numbers of filled σ, π, δ and φ orbitals, in the like double-zeta basis, with real orbitals and the symmetry C2v. It moved one electron at a time, tried the neighbouring distances' configurations and orbitals, and tried opposite spins on the two atoms. The other methods ranked up to twelve of its configurations within 2 eV of its lowest, in that basis. Its own lowest few and each of theirs were then run in the triple-zeta basis, where each method gives its lowest. They all start from r²SCAN's orbitals, so they can miss a state that it puts higher or lacks, as where Hartree–Fock would part the two spins further, or slide into another of the same symmetry. No solution's stability was tested, so one may be a saddle point, and too high. For each free atom, up to eight within 2 eV were run in every method. A d-block atom was also run from every high-spin filling of its s and d orbitals, and of their hybrids. Under about 100 eV, Hartree–Fock then made a like search of its own for the pair, and gives the lower of its two results. MP2 and CCSD(T) weren't run on that search's states. Since r²SCAN doesn't keep Tc's d⁵s², every method, with MP2 and CCSD(T), was also run under about 15 eV from the free atoms' Hartree–Fock orbitals, with Tc in that state and any spins opposed, and gives its lowest result. The turning point of a head-on collision with that energy in the centre-of-mass frame, by interpolating each method's energies. MP2 and CCSD(T) freeze the inner shells of heavy pairs. Hartree–Fock has no correlation, so it's also tallied apart. Pairs of noble gases missed our check against 26 curves of 14 pairs, which were fitted to the scattering of fast beams between 1954 and 1974, and mostly come from one review (Leonas, Sov. Phys. Usp. 15, 266 (1973)). At the middles of those curves, from 0.4 to 78 eV, r²SCAN's closest approach is off by a mean 5.4% (the mark was 5%, the signed mean is +3.7% and the worst 13%), CCSD(T)'s by 5.4% and the ZBL formula's by 9.7%. In its changes between pairs, of a mean 0.61 Å, r²SCAN is off by 21% (the mark was a third), with the right sign in 219 of the 222 over 0.1 Å. Other pairs are unchecked."}], "members": [{"member": "H", "r²SCAN": -0.8, "LDA": -1.1, "PBE0": -0.9, "ωB97M-V": -0.8, "Hartree–Fock": -0.2, "MP2": -0.8, "CCSD(T)": -0.8}, {"member": "He", "r²SCAN": -0.4, "LDA": -0.9, "PBE0": -0.6, "ωB97M-V": -0.6, "Hartree–Fock": -0.1, "MP2": -0.5, "CCSD(T)": -0.6}, {"member": "Li", "r²SCAN": 0.0, "LDA": -0.7, "PBE0": -0.1, "ωB97M-V": -0.1, "Hartree–Fock": 0.9, "MP2": 0.0, "CCSD(T)": 0.0}, {"member": "Be", "r²SCAN": -0.4, "LDA": -1.3, "PBE0": -0.6, "ωB97M-V": -0.5, "Hartree–Fock": 0.5, "MP2": -0.5, "CCSD(T)": -0.3}, {"member": "B", "r²SCAN": -2.2, "LDA": -2.9, "PBE0": -2.3, "ωB97M-V": -2.2, "Hartree–Fock": -1.4, "MP2": -2.2, "CCSD(T)": -2.0}, {"member": "C", "r²SCAN": -4.2, "LDA": -4.9, "PBE0": -4.3, "ωB97M-V": -4.2, "Hartree–Fock": -3.6, "MP2": -4.2, "CCSD(T)": -4.1}, {"member": "N", "r²SCAN": -5.9, "LDA": -6.5, "PBE0": -6.0, "ωB97M-V": -5.9, "Hartree–Fock": -5.2, "MP2": -5.8, "CCSD(T)": -5.7}, {"member": "O", "r²SCAN": -7.5, "LDA": -8.1, "PBE0": -7.6, "ωB97M-V": -7.5, "Hartree–Fock": -7.0, "MP2": -7.6, "CCSD(T)": -7.4}, {"member": "F", "r²SCAN": -7.4, "LDA": -8.0, "PBE0": -7.5, "ωB97M-V": -7.4, "Hartree–Fock": -7.0, "MP2": -7.5, "CCSD(T)": -7.3}, {"member": "Ne", "r²SCAN": -4.0, "LDA": -4.7, "PBE0": -4.2, "ωB97M-V": -4.1, "Hartree–Fock": -3.9, "MP2": -4.0, "CCSD(T)": -4.1}, {"member": "Na", "r²SCAN": -1.1, "LDA": -1.9, "PBE0": -1.3, "ωB97M-V": -1.2, "Hartree–Fock": -0.4, "MP2": -1.1, "CCSD(T)": -1.1}, {"member": "Mg", "r²SCAN": 1.8, "LDA": 1.1, "PBE0": 1.8, "ωB97M-V": 1.9, "Hartree–Fock": 2.6, "MP2": 1.9, "CCSD(T)": 2.0}, {"member": "Al", "r²SCAN": 2.5, "LDA": 1.8, "PBE0": 2.4, "ωB97M-V": 2.6, "Hartree–Fock": 3.3, "MP2": 2.6, "CCSD(T)": 2.7}, {"member": "Si", "r²SCAN": 1.9, "LDA": 1.2, "PBE0": 1.8, "ωB97M-V": 1.9, "Hartree–Fock": 3.0, "MP2": 1.9, "CCSD(T)": 2.0}, {"member": "P", "r²SCAN": 1.3, "LDA": 0.6, "PBE0": 1.2, "ωB97M-V": 1.3, "Hartree–Fock": 2.4, "MP2": 1.3, "CCSD(T)": 1.5}, {"member": "S", "r²SCAN": 0.7, "LDA": 0.0, "PBE0": 0.7, "ωB97M-V": 0.8, "Hartree–Fock": 1.7, "MP2": 0.8, "CCSD(T)": 1.1}, {"member": "Cl", "r²SCAN": 0.9, "LDA": 0.1, "PBE0": 0.9, "ωB97M-V": 1.1, "Hartree–Fock": 1.9, "MP2": 0.9, "CCSD(T)": 1.2}, {"member": "Ar", "r²SCAN": 2.3, "LDA": 1.5, "PBE0": 2.2, "ωB97M-V": 2.5, "Hartree–Fock": 3.4, "MP2": 2.4, "CCSD(T)": 2.6}, {"member": "K", "r²SCAN": 1.5, "LDA": 0.7, "PBE0": 1.5, "ωB97M-V": 1.7, "Hartree–Fock": 2.9, "MP2": 1.6, "CCSD(T)": 1.9}, {"member": "Ca", "r²SCAN": -0.1, "LDA": -0.9, "PBE0": -0.1, "ωB97M-V": 0.2, "Hartree–Fock": 1.5, "MP2": 0.0, "CCSD(T)": 0.4}, {"member": "Sc", "r²SCAN": -2.6, "LDA": -3.3, "PBE0": -2.5, "ωB97M-V": -2.3, "Hartree–Fock": -1.0, "MP2": -2.6, "CCSD(T)": -2.1}, {"member": "Ti", "r²SCAN": -4.7, "LDA": -5.5, "PBE0": -4.7, "ωB97M-V": -4.5, "Hartree–Fock": -3.1, "MP2": -5.0, "CCSD(T)": -4.4}, {"member": "V", "r²SCAN": -6.7, "LDA": -7.5, "PBE0": -6.8, "ωB97M-V": -6.7, "Hartree–Fock": -5.2, "MP2": -7.3, "CCSD(T)": -6.6}, {"member": "Cr", "r²SCAN": -8.6, "LDA": -9.3, "PBE0": -8.6, "ωB97M-V": -8.6, "Hartree–Fock": -7.0, "MP2": -9.2, "CCSD(T)": -8.6}, {"member": "Mn", "r²SCAN": -9.9, "LDA": -10.6, "PBE0": -9.9, "ωB97M-V": -9.7, "Hartree–Fock": -8.3, "MP2": -10.4, "CCSD(T)": -9.7}, {"member": "Fe", "r²SCAN": -10.9, "LDA": -11.6, "PBE0": -10.9, "ωB97M-V": -10.8, "Hartree–Fock": -9.6, "MP2": -11.4, "CCSD(T)": -10.8}, {"member": "Co", "r²SCAN": -11.0, "LDA": -11.6, "PBE0": -10.9, "ωB97M-V": -10.8, "Hartree–Fock": -9.9, "MP2": -11.3, "CCSD(T)": -10.9}, {"member": "Ni", "r²SCAN": -10.3, "LDA": -10.8, "PBE0": -10.3, "ωB97M-V": -10.2, "Hartree–Fock": -9.5, "MP2": -10.5, "CCSD(T)": -10.3}, {"member": "Cu", "r²SCAN": -8.8, "LDA": -9.2, "PBE0": -8.8, "ωB97M-V": -8.7, "Hartree–Fock": -8.4, "MP2": -8.7, "CCSD(T)": -8.7}, {"member": "Zn", "r²SCAN": -6.6, "LDA": -7.0, "PBE0": -6.6, "ωB97M-V": -6.4, "Hartree–Fock": -6.1, "MP2": -6.7, "CCSD(T)": -6.5}, {"member": "Ga", "r²SCAN": -5.2, "LDA": -5.7, "PBE0": -5.2, "ωB97M-V": -5.0, "Hartree–Fock": -4.3, "MP2": -5.3, "CCSD(T)": -5.0}, {"member": "Ge", "r²SCAN": -4.3, "LDA": -4.9, "PBE0": -4.3, "ωB97M-V": -4.2, "Hartree–Fock": -3.3, "MP2": -4.4, "CCSD(T)": -4.1}, {"member": "As", "r²SCAN": -3.3, "LDA": -3.9, "PBE0": -3.3, "ωB97M-V": -3.1, "Hartree–Fock": -2.3, "MP2": -3.3, "CCSD(T)": -3.1}, {"member": "Se", "r²SCAN": -2.3, "LDA": -3.0, "PBE0": -2.4, "ωB97M-V": -2.2, "Hartree–Fock": -1.3, "MP2": -2.4, "CCSD(T)": -2.1}, {"member": "Br", "r²SCAN": -0.9, "LDA": -1.6, "PBE0": -0.9, "ωB97M-V": -0.7, "Hartree–Fock": 0.1, "MP2": -1.0, "CCSD(T)": -0.7}, {"member": "Kr", "r²SCAN": 1.3, "LDA": 0.5, "PBE0": 1.2, "ωB97M-V": 1.4, "Hartree–Fock": 2.3, "MP2": 1.2, "CCSD(T)": 1.5}, {"member": "Rb", "r²SCAN": 1.3, "LDA": 0.5, "PBE0": 1.2, "ωB97M-V": 1.5, "Hartree–Fock": 2.6, "MP2": 1.2, "CCSD(T)": 1.6}, {"member": "Sr", "r²SCAN": 0.6, "LDA": -0.1, "PBE0": 0.5, "ωB97M-V": 0.8, "Hartree–Fock": 1.8, "MP2": 0.7, "CCSD(T)": 1.0}, {"member": "Y", "r²SCAN": -1.1, "LDA": -1.7, "PBE0": -1.1, "ωB97M-V": -0.9, "Hartree–Fock": 0.2, "MP2": -1.0, "CCSD(T)": -0.7}, {"member": "Zr", "r²SCAN": -2.6, "LDA": -3.3, "PBE0": -2.7, "ωB97M-V": -2.5, "Hartree–Fock": -1.4, "MP2": -2.8, "CCSD(T)": -2.3}, {"member": "Nb", "r²SCAN": -4.1, "LDA": -4.8, "PBE0": -4.2, "ωB97M-V": -4.1, "Hartree–Fock": -2.9, "MP2": -4.4, "CCSD(T)": -4.0}, {"member": "Mo", "r²SCAN": -5.5, "LDA": -6.2, "PBE0": -5.6, "ωB97M-V": -5.6, "Hartree–Fock": -4.3, "MP2": -5.9, "CCSD(T)": -5.4}, {"member": "Tc", "r²SCAN": -6.6, "LDA": -7.2, "PBE0": -6.7, "ωB97M-V": -6.6, "Hartree–Fock": -5.6, "MP2": -6.8, "CCSD(T)": -6.4}, {"member": "Ru", "r²SCAN": -7.1, "LDA": -7.7, "PBE0": -7.2, "ωB97M-V": -7.1, "Hartree–Fock": -6.3, "MP2": -7.4, "CCSD(T)": -7.0}, {"member": "Rh", "r²SCAN": -6.8, "LDA": -7.4, "PBE0": -6.9, "ωB97M-V": -6.8, "Hartree–Fock": -6.1, "MP2": -7.1, "CCSD(T)": -6.8}, {"member": "Pd", "r²SCAN": -5.8, "LDA": -6.2, "PBE0": -5.8, "ωB97M-V": -5.6, "Hartree–Fock": -5.4, "MP2": -5.9, "CCSD(T)": -5.7}, {"member": "Ag", "r²SCAN": -4.1, "LDA": -4.6, "PBE0": -4.1, "ωB97M-V": -4.0, "Hartree–Fock": -3.6, "MP2": -4.2, "CCSD(T)": -4.0}, {"member": "Cd", "r²SCAN": -2.2, "LDA": -2.7, "PBE0": -2.3, "ωB97M-V": -2.1, "Hartree–Fock": -1.7, "MP2": -2.3, "CCSD(T)": -2.0}, {"member": "In", "r²SCAN": -0.9, "LDA": -1.5, "PBE0": -1.0, "ωB97M-V": -0.9, "Hartree–Fock": -0.3, "MP2": -0.9, "CCSD(T)": -0.7}, {"member": "Sn", "r²SCAN": 0.0, "LDA": -0.7, "PBE0": -0.1, "ωB97M-V": 0.0, "Hartree–Fock": 1.0, "MP2": -0.2, "CCSD(T)": 0.1}, {"member": "Sb", "r²SCAN": 1.0, "LDA": 0.2, "PBE0": 0.8, "ωB97M-V": 1.0, "Hartree–Fock": 2.0, "MP2": 0.9, "CCSD(T)": 1.1}, {"member": "Te", "r²SCAN": 1.7, "LDA": 0.9, "PBE0": 1.6, "ωB97M-V": 1.8, "Hartree–Fock": 2.8, "MP2": 1.6, "CCSD(T)": 2.0}, {"member": "I", "r²SCAN": 2.9, "LDA": 2.0, "PBE0": 2.8, "ωB97M-V": 3.0, "Hartree–Fock": 4.0, "MP2": 2.8, "CCSD(T)": 3.1}, {"member": "Xe", "r²SCAN": 4.5, "LDA": 3.6, "PBE0": 4.4, "ωB97M-V": 4.7, "Hartree–Fock": 5.7, "MP2": 4.4, "CCSD(T)": 4.8}, {"member": "Cs", "r²SCAN": 4.0, "LDA": 3.2, "PBE0": 4.0, "ωB97M-V": 4.2, "Hartree–Fock": 5.5, "MP2": 4.2, "CCSD(T)": 4.5}, {"member": "Ba", "r²SCAN": 2.5, "LDA": 1.8, "PBE0": 2.6, "ωB97M-V": 2.9, "Hartree–Fock": 4.4, "MP2": 3.0, "CCSD(T)": 3.3}, {"member": "La", "r²SCAN": 0.3, "LDA": -0.6, "PBE0": 0.3, "ωB97M-V": 0.5, "Hartree–Fock": 2.4, "MP2": 0.6, "CCSD(T)": 1.1}, {"member": "Lu", "r²SCAN": -7.9, "LDA": -8.4, "PBE0": -7.8, "ωB97M-V": -7.6, "Hartree–Fock": -6.6}, {"member": "Ta", "r²SCAN": -8.5, "LDA": -9.1, "PBE0": -8.5, "ωB97M-V": -8.3, "Hartree–Fock": -7.3, "MP2": -8.9, "CCSD(T)": -8.3}, {"member": "Re", "r²SCAN": -9.3, "LDA": -9.8, "PBE0": -9.3, "ωB97M-V": -9.1, "Hartree–Fock": -8.2, "MP2": -9.3, "CCSD(T)": -9.0}, {"member": "Os", "r²SCAN": -9.3, "LDA": -9.9, "PBE0": -9.4, "ωB97M-V": -9.3, "Hartree–Fock": -8.5, "MP2": -9.5, "CCSD(T)": -9.2}, {"member": "Pt", "r²SCAN": -7.9, "LDA": -8.3, "PBE0": -7.9, "ωB97M-V": -7.8, "Hartree–Fock": -7.3, "MP2": -8.0, "CCSD(T)": -7.8}, {"member": "Au", "r²SCAN": -6.2, "LDA": -6.6, "PBE0": -6.2, "ωB97M-V": -6.1, "Hartree–Fock": -5.6, "MP2": -6.2, "CCSD(T)": -6.0}, {"member": "Hg", "r²SCAN": -4.1, "LDA": -4.6, "PBE0": -4.2, "ωB97M-V": -4.0, "Hartree–Fock": -3.6, "MP2": -4.0, "CCSD(T)": -3.8}, {"member": "Tl", "r²SCAN": -2.8, "LDA": -3.4, "PBE0": -2.9, "ωB97M-V": -2.8, "Hartree–Fock": -2.2, "MP2": -2.8, "CCSD(T)": -2.6}, {"member": "Pb", "r²SCAN": -1.8, "LDA": -2.5, "PBE0": -1.9, "ωB97M-V": -1.8, "Hartree–Fock": -0.9, "MP2": -1.9, "CCSD(T)": -1.7}, {"member": "Bi", "r²SCAN": -0.7, "LDA": -1.5, "PBE0": -0.8, "ωB97M-V": -0.7, "Hartree–Fock": 0.2, "MP2": -0.8, "CCSD(T)": -0.5}], "agreement": {"margin": 0.5, "all methods but Hartree–Fock": {"on_each_member's_sign": {"agree": 54, "disagree": 1, "too_close_to_tell": 12}, "on_each_pair's_order": {"agree": 2017, "disagree": 0, "too_close_to_tell": 194}}, "all methods": {"on_each_member's_sign": {"agree": 49, "disagree": 4, "too_close_to_tell": 14}, "on_each_pair's_order": {"agree": 1986, "disagree": 4, "too_close_to_tell": 221}}, "LDA against r²SCAN": {"on_each_member's_sign": {"agree": 55, "disagree": 0, "too_close_to_tell": 12}, "on_each_pair's_order": {"agree": 2049, "disagree": 0, "too_close_to_tell": 162}, "mean_difference": -0.658, "mean_absolute_difference_as_percent_of_the_mean_size": 16.4, "mean_absolute_difference_in_changes_between_members_as_percent_of_their_mean_size": 3.2}, "PBE0 against r²SCAN": {"on_each_member's_sign": {"agree": 60, "disagree": 0, "too_close_to_tell": 7}, "on_each_pair's_order": {"agree": 2054, "disagree": 0, "too_close_to_tell": 157}, "mean_difference": -0.0582, "mean_absolute_difference_as_percent_of_the_mean_size": 1.8, "mean_absolute_difference_in_changes_between_members_as_percent_of_their_mean_size": 1.6}, "ωB97M-V against r²SCAN": {"on_each_member's_sign": {"agree": 61, "disagree": 0, "too_close_to_tell": 6}, "on_each_pair's_order": {"agree": 2045, "disagree": 0, "too_close_to_tell": 166}, "mean_difference": 0.091, "mean_absolute_difference_as_percent_of_the_mean_size": 2.8, "mean_absolute_difference_in_changes_between_members_as_percent_of_their_mean_size": 2.7}, "MP2 against r²SCAN": {"on_each_member's_sign": {"agree": 60, "disagree": 0, "too_close_to_tell": 6}, "on_each_pair's_order": {"agree": 1980, "disagree": 0, "too_close_to_tell": 165}, "mean_difference": -0.0833, "mean_absolute_difference_as_percent_of_the_mean_size": 3.7, "mean_absolute_difference_in_changes_between_members_as_percent_of_their_mean_size": 4.3}, "CCSD(T) against r²SCAN": {"on_each_member's_sign": {"agree": 59, "disagree": 0, "too_close_to_tell": 7}, "on_each_pair's_order": {"agree": 1974, "disagree": 0, "too_close_to_tell": 171}, "mean_difference": 0.198, "mean_absolute_difference_as_percent_of_the_mean_size": 5.3, "mean_absolute_difference_in_changes_between_members_as_percent_of_their_mean_size": 3.7}, "Hartree–Fock against r²SCAN": {"on_each_member's_sign": {"agree": 55, "disagree": 0, "too_close_to_tell": 12}, "on_each_pair's_order": {"agree": 2013, "disagree": 1, "too_close_to_tell": 197}, "mean_difference": 0.979, "mean_absolute_difference_as_percent_of_the_mean_size": 24.4, "mean_absolute_difference_in_changes_between_members_as_percent_of_their_mean_size": 9.3}}}, {"quantity": "the closest approach at 1000 eV, in Å", "methods_and_checks": [{"for": ["H", "He", "Li", "Be", "B", "C", "N", "O", "F", "Ne", "Na", "Mg", "Al", "Si", "P", "S", "Cl", "Ar", "K", "Ca", "Sc", "Ti", "V", "Cr", "Mn", "Fe", "Co", "Ni", "Cu", "Zn", "Ga", "Ge", "As", "Se", "Br", "Kr", "Rb", "Sr", "Y", "Zr", "Nb", "Mo", "Ru", "Rh", "Pd", "Ag", "Cd", "In", "Sn", "Sb", "Te", "I", "Xe", "Cs", "Ba", "La", "Lu", "Ta", "Re", "Os", "Pt", "Au", "Hg", "Tl", "Pb", "Bi"], "about": "All-electron calculations in PySCF, spin-unrestricted, with scalar relativity (spin-free X2C), Gaussian nuclei, density fitting and no spin–orbit coupling. The basis is Dyall's uncontracted all-electron triple-zeta one, to which we added even-tempered diffuse functions, and d and f functions in its gaps. It has no counterpoise correction. Of the functionals, r²SCAN is the main one, and only ωB97M-V has a term for dispersion. At each distance r²SCAN searched the spins and the numbers of filled σ, π, δ and φ orbitals, in the like double-zeta basis, with real orbitals and the symmetry C2v. It moved one electron at a time, tried the neighbouring distances' configurations and orbitals, and tried opposite spins on the two atoms. The other methods ranked up to twelve of its configurations within 2 eV of its lowest, in that basis. Its own lowest few and each of theirs were then run in the triple-zeta basis, where each method gives its lowest. They all start from r²SCAN's orbitals, so they can miss a state that it puts higher or lacks, as where Hartree–Fock would part the two spins further, or slide into another of the same symmetry. No solution's stability was tested, so one may be a saddle point, and too high. For each free atom, up to eight within 2 eV were run in every method. A d-block atom was also run from every high-spin filling of its s and d orbitals, and of their hybrids. Under about 100 eV, Hartree–Fock then made a like search of its own for the pair, and gives the lower of its two results. MP2 and CCSD(T) weren't run on that search's states. The turning point of a head-on collision with that energy in the centre-of-mass frame, by interpolating each method's energies. MP2 and CCSD(T) freeze the inner shells of heavy pairs. Hartree–Fock has no correlation, so it's also tallied apart. Pairs of noble gases missed our check against 26 curves of 14 pairs, which were fitted to the scattering of fast beams between 1954 and 1974, and mostly come from one review (Leonas, Sov. Phys. Usp. 15, 266 (1973)). At the middles of those curves, from 0.4 to 78 eV, r²SCAN's closest approach is off by a mean 5.4% (the mark was 5%, the signed mean is +3.7% and the worst 13%), CCSD(T)'s by 5.4% and the ZBL formula's by 9.7%. In its changes between pairs, of a mean 0.61 Å, r²SCAN is off by 21% (the mark was a third), with the right sign in 219 of the 222 over 0.1 Å. Other pairs are unchecked."}, {"for": ["Tc"], "about": "All-electron calculations in PySCF, spin-unrestricted, with scalar relativity (spin-free X2C), Gaussian nuclei, density fitting and no spin–orbit coupling. The basis is Dyall's uncontracted all-electron triple-zeta one, to which we added even-tempered diffuse functions, and d and f functions in its gaps. It has no counterpoise correction. Of the functionals, r²SCAN is the main one, and only ωB97M-V has a term for dispersion. At each distance r²SCAN searched the spins and the numbers of filled σ, π, δ and φ orbitals, in the like double-zeta basis, with real orbitals and the symmetry C2v. It moved one electron at a time, tried the neighbouring distances' configurations and orbitals, and tried opposite spins on the two atoms. The other methods ranked up to twelve of its configurations within 2 eV of its lowest, in that basis. Its own lowest few and each of theirs were then run in the triple-zeta basis, where each method gives its lowest. They all start from r²SCAN's orbitals, so they can miss a state that it puts higher or lacks, as where Hartree–Fock would part the two spins further, or slide into another of the same symmetry. No solution's stability was tested, so one may be a saddle point, and too high. For each free atom, up to eight within 2 eV were run in every method. A d-block atom was also run from every high-spin filling of its s and d orbitals, and of their hybrids. Under about 100 eV, Hartree–Fock then made a like search of its own for the pair, and gives the lower of its two results. MP2 and CCSD(T) weren't run on that search's states. Since r²SCAN doesn't keep Tc's d⁵s², every method, with MP2 and CCSD(T), was also run under about 15 eV from the free atoms' Hartree–Fock orbitals, with Tc in that state and any spins opposed, and gives its lowest result. The turning point of a head-on collision with that energy in the centre-of-mass frame, by interpolating each method's energies. MP2 and CCSD(T) freeze the inner shells of heavy pairs. Hartree–Fock has no correlation, so it's also tallied apart. Pairs of noble gases missed our check against 26 curves of 14 pairs, which were fitted to the scattering of fast beams between 1954 and 1974, and mostly come from one review (Leonas, Sov. Phys. Usp. 15, 266 (1973)). At the middles of those curves, from 0.4 to 78 eV, r²SCAN's closest approach is off by a mean 5.4% (the mark was 5%, the signed mean is +3.7% and the worst 13%), CCSD(T)'s by 5.4% and the ZBL formula's by 9.7%. In its changes between pairs, of a mean 0.61 Å, r²SCAN is off by 21% (the mark was a third), with the right sign in 219 of the 222 over 0.1 Å. Other pairs are unchecked."}], "members": [{"member": "H", "r²SCAN": 0.181, "LDA": 0.181, "PBE0": 0.181, "ωB97M-V": 0.181, "Hartree–Fock": 0.181, "MP2": 0.181, "CCSD(T)": 0.181}, {"member": "He", "r²SCAN": 0.256, "LDA": 0.256, "PBE0": 0.256, "ωB97M-V": 0.256, "Hartree–Fock": 0.256, "MP2": 0.256, "CCSD(T)": 0.256}, {"member": "Li", "r²SCAN": 0.311, "LDA": 0.31, "PBE0": 0.311, "ωB97M-V": 0.311, "Hartree–Fock": 0.311, "MP2": 0.311, "CCSD(T)": 0.311}, {"member": "Be", "r²SCAN": 0.349, "LDA": 0.349, "PBE0": 0.349, "ωB97M-V": 0.349, "Hartree–Fock": 0.35, "MP2": 0.349, "CCSD(T)": 0.349}, {"member": "B", "r²SCAN": 0.376, "LDA": 0.375, "PBE0": 0.376, "ωB97M-V": 0.376, "Hartree–Fock": 0.377, "MP2": 0.376, "CCSD(T)": 0.376}, {"member": "C", "r²SCAN": 0.397, "LDA": 0.396, "PBE0": 0.397, "ωB97M-V": 0.397, "Hartree–Fock": 0.398, "MP2": 0.397, "CCSD(T)": 0.397}, {"member": "N", "r²SCAN": 0.416, "LDA": 0.415, "PBE0": 0.415, "ωB97M-V": 0.416, "Hartree–Fock": 0.416, "MP2": 0.416, "CCSD(T)": 0.416}, {"member": "O", "r²SCAN": 0.433, "LDA": 0.432, "PBE0": 0.432, "ωB97M-V": 0.433, "Hartree–Fock": 0.433, "MP2": 0.433, "CCSD(T)": 0.433}, {"member": "F", "r²SCAN": 0.449, "LDA": 0.448, "PBE0": 0.449, "ωB97M-V": 0.45, "Hartree–Fock": 0.45, "MP2": 0.45, "CCSD(T)": 0.45}, {"member": "Ne", "r²SCAN": 0.467, "LDA": 0.466, "PBE0": 0.467, "ωB97M-V": 0.467, "Hartree–Fock": 0.468, "MP2": 0.467, "CCSD(T)": 0.468}, {"member": "Na", "r²SCAN": 0.484, "LDA": 0.483, "PBE0": 0.484, "ωB97M-V": 0.484, "Hartree–Fock": 0.485, "MP2": 0.484, "CCSD(T)": 0.484}, {"member": "Mg", "r²SCAN": 0.498, "LDA": 0.497, "PBE0": 0.498, "ωB97M-V": 0.498, "Hartree–Fock": 0.499, "MP2": 0.498, "CCSD(T)": 0.498}, {"member": "Al", "r²SCAN": 0.508, "LDA": 0.507, "PBE0": 0.508, "ωB97M-V": 0.509, "Hartree–Fock": 0.509, "MP2": 0.508, "CCSD(T)": 0.509}, {"member": "Si", "r²SCAN": 0.517, "LDA": 0.516, "PBE0": 0.517, "ωB97M-V": 0.517, "Hartree–Fock": 0.518, "MP2": 0.517, "CCSD(T)": 0.517}, {"member": "P", "r²SCAN": 0.525, "LDA": 0.524, "PBE0": 0.525, "ωB97M-V": 0.525, "Hartree–Fock": 0.526, "MP2": 0.525, "CCSD(T)": 0.525}, {"member": "S", "r²SCAN": 0.532, "LDA": 0.531, "PBE0": 0.532, "ωB97M-V": 0.532, "Hartree–Fock": 0.533, "MP2": 0.533, "CCSD(T)": 0.533}, {"member": "Cl", "r²SCAN": 0.54, "LDA": 0.539, "PBE0": 0.54, "ωB97M-V": 0.541, "Hartree–Fock": 0.541, "MP2": 0.541, "CCSD(T)": 0.541}, {"member": "Ar", "r²SCAN": 0.55, "LDA": 0.548, "PBE0": 0.55, "ωB97M-V": 0.55, "Hartree–Fock": 0.551, "MP2": 0.55, "CCSD(T)": 0.55}, {"member": "K", "r²SCAN": 0.557, "LDA": 0.556, "PBE0": 0.557, "ωB97M-V": 0.557, "Hartree–Fock": 0.558, "MP2": 0.558, "CCSD(T)": 0.558}, {"member": "Ca", "r²SCAN": 0.564, "LDA": 0.562, "PBE0": 0.564, "ωB97M-V": 0.564, "Hartree–Fock": 0.565, "MP2": 0.564, "CCSD(T)": 0.564}, {"member": "Sc", "r²SCAN": 0.569, "LDA": 0.567, "PBE0": 0.569, "ωB97M-V": 0.569, "Hartree–Fock": 0.57, "MP2": 0.569, "CCSD(T)": 0.569}, {"member": "Ti", "r²SCAN": 0.573, "LDA": 0.571, "PBE0": 0.573, "ωB97M-V": 0.573, "Hartree–Fock": 0.575, "MP2": 0.573, "CCSD(T)": 0.573}, {"member": "V", "r²SCAN": 0.577, "LDA": 0.576, "PBE0": 0.577, "ωB97M-V": 0.577, "Hartree–Fock": 0.578, "MP2": 0.577, "CCSD(T)": 0.577}, {"member": "Cr", "r²SCAN": 0.582, "LDA": 0.58, "PBE0": 0.581, "ωB97M-V": 0.581, "Hartree–Fock": 0.583, "MP2": 0.581, "CCSD(T)": 0.582}, {"member": "Mn", "r²SCAN": 0.586, "LDA": 0.584, "PBE0": 0.586, "ωB97M-V": 0.586, "Hartree–Fock": 0.587, "MP2": 0.586, "CCSD(T)": 0.586}, {"member": "Fe", "r²SCAN": 0.59, "LDA": 0.589, "PBE0": 0.59, "ωB97M-V": 0.59, "Hartree–Fock": 0.591, "MP2": 0.59, "CCSD(T)": 0.591}, {"member": "Co", "r²SCAN": 0.595, "LDA": 0.593, "PBE0": 0.594, "ωB97M-V": 0.595, "Hartree–Fock": 0.596, "MP2": 0.595, "CCSD(T)": 0.595}, {"member": "Ni", "r²SCAN": 0.599, "LDA": 0.598, "PBE0": 0.599, "ωB97M-V": 0.599, "Hartree–Fock": 0.6, "MP2": 0.6, "CCSD(T)": 0.6}, {"member": "Cu", "r²SCAN": 0.603, "LDA": 0.602, "PBE0": 0.603, "ωB97M-V": 0.604, "Hartree–Fock": 0.604, "MP2": 0.604, "CCSD(T)": 0.604}, {"member": "Zn", "r²SCAN": 0.608, "LDA": 0.607, "PBE0": 0.607, "ωB97M-V": 0.608, "Hartree–Fock": 0.608, "MP2": 0.608, "CCSD(T)": 0.608}, {"member": "Ga", "r²SCAN": 0.611, "LDA": 0.61, "PBE0": 0.611, "ωB97M-V": 0.611, "Hartree–Fock": 0.612, "MP2": 0.611, "CCSD(T)": 0.611}, {"member": "Ge", "r²SCAN": 0.615, "LDA": 0.614, "PBE0": 0.615, "ωB97M-V": 0.615, "Hartree–Fock": 0.616, "MP2": 0.615, "CCSD(T)": 0.615}, {"member": "As", "r²SCAN": 0.619, "LDA": 0.617, "PBE0": 0.618, "ωB97M-V": 0.619, "Hartree–Fock": 0.62, "MP2": 0.619, "CCSD(T)": 0.619}, {"member": "Se", "r²SCAN": 0.622, "LDA": 0.621, "PBE0": 0.622, "ωB97M-V": 0.623, "Hartree–Fock": 0.623, "MP2": 0.622, "CCSD(T)": 0.623}, {"member": "Br", "r²SCAN": 0.627, "LDA": 0.626, "PBE0": 0.627, "ωB97M-V": 0.628, "Hartree–Fock": 0.628, "MP2": 0.627, "CCSD(T)": 0.628}, {"member": "Kr", "r²SCAN": 0.634, "LDA": 0.632, "PBE0": 0.633, "ωB97M-V": 0.634, "Hartree–Fock": 0.634, "MP2": 0.634, "CCSD(T)": 0.634}, {"member": "Rb", "r²SCAN": 0.639, "LDA": 0.637, "PBE0": 0.639, "ωB97M-V": 0.639, "Hartree–Fock": 0.64, "MP2": 0.639, "CCSD(T)": 0.639}, {"member": "Sr", "r²SCAN": 0.644, "LDA": 0.642, "PBE0": 0.643, "ωB97M-V": 0.644, "Hartree–Fock": 0.645, "MP2": 0.645, "CCSD(T)": 0.645}, {"member": "Y", "r²SCAN": 0.648, "LDA": 0.646, "PBE0": 0.648, "ωB97M-V": 0.648, "Hartree–Fock": 0.649, "MP2": 0.648, "CCSD(T)": 0.648}, {"member": "Zr", "r²SCAN": 0.652, "LDA": 0.65, "PBE0": 0.652, "ωB97M-V": 0.652, "Hartree–Fock": 0.653, "MP2": 0.652, "CCSD(T)": 0.652}, {"member": "Nb", "r²SCAN": 0.656, "LDA": 0.655, "PBE0": 0.656, "ωB97M-V": 0.656, "Hartree–Fock": 0.658, "MP2": 0.656, "CCSD(T)": 0.657}, {"member": "Mo", "r²SCAN": 0.661, "LDA": 0.659, "PBE0": 0.661, "ωB97M-V": 0.661, "Hartree–Fock": 0.663, "MP2": 0.661, "CCSD(T)": 0.661}, {"member": "Tc", "r²SCAN": 0.665, "LDA": 0.664, "PBE0": 0.665, "ωB97M-V": 0.665, "Hartree–Fock": 0.667, "MP2": 0.666, "CCSD(T)": 0.666}, {"member": "Ru", "r²SCAN": 0.67, "LDA": 0.669, "PBE0": 0.67, "ωB97M-V": 0.67, "Hartree–Fock": 0.671, "MP2": 0.67, "CCSD(T)": 0.671}, {"member": "Rh", "r²SCAN": 0.675, "LDA": 0.673, "PBE0": 0.675, "ωB97M-V": 0.675, "Hartree–Fock": 0.676, "MP2": 0.675, "CCSD(T)": 0.675}, {"member": "Pd", "r²SCAN": 0.68, "LDA": 0.679, "PBE0": 0.68, "ωB97M-V": 0.68, "Hartree–Fock": 0.681, "MP2": 0.681, "CCSD(T)": 0.681}, {"member": "Ag", "r²SCAN": 0.686, "LDA": 0.684, "PBE0": 0.686, "ωB97M-V": 0.686, "Hartree–Fock": 0.687, "MP2": 0.686, "CCSD(T)": 0.686}, {"member": "Cd", "r²SCAN": 0.691, "LDA": 0.69, "PBE0": 0.691, "ωB97M-V": 0.691, "Hartree–Fock": 0.692, "MP2": 0.691, "CCSD(T)": 0.692}, {"member": "In", "r²SCAN": 0.695, "LDA": 0.693, "PBE0": 0.695, "ωB97M-V": 0.695, "Hartree–Fock": 0.696}, {"member": "Sn", "r²SCAN": 0.698, "LDA": 0.697, "PBE0": 0.698, "ωB97M-V": 0.699, "Hartree–Fock": 0.7, "MP2": 0.699, "CCSD(T)": 0.699}, {"member": "Sb", "r²SCAN": 0.701, "LDA": 0.7, "PBE0": 0.701, "ωB97M-V": 0.702, "Hartree–Fock": 0.703, "MP2": 0.702, "CCSD(T)": 0.702}, {"member": "Te", "r²SCAN": 0.704, "LDA": 0.702, "PBE0": 0.703, "ωB97M-V": 0.704, "Hartree–Fock": 0.706, "MP2": 0.704, "CCSD(T)": 0.704}, {"member": "I", "r²SCAN": 0.706, "LDA": 0.704, "PBE0": 0.706, "ωB97M-V": 0.706, "Hartree–Fock": 0.708, "MP2": 0.706, "CCSD(T)": 0.707}, {"member": "Xe", "r²SCAN": 0.708, "LDA": 0.707, "PBE0": 0.708, "ωB97M-V": 0.709, "Hartree–Fock": 0.711, "MP2": 0.709, "CCSD(T)": 0.709}, {"member": "Cs", "r²SCAN": 0.709, "LDA": 0.707, "PBE0": 0.709, "ωB97M-V": 0.709, "Hartree–Fock": 0.712, "MP2": 0.71, "CCSD(T)": 0.71}, {"member": "Ba", "r²SCAN": 0.709, "LDA": 0.707, "PBE0": 0.708, "ωB97M-V": 0.709, "Hartree–Fock": 0.712, "MP2": 0.71, "CCSD(T)": 0.71}, {"member": "La", "r²SCAN": 0.706, "LDA": 0.705, "PBE0": 0.706, "ωB97M-V": 0.707, "Hartree–Fock": 0.71, "MP2": 0.708, "CCSD(T)": 0.708}, {"member": "Lu", "r²SCAN": 0.693, "LDA": 0.692, "PBE0": 0.693, "ωB97M-V": 0.693, "Hartree–Fock": 0.693}, {"member": "Ta", "r²SCAN": 0.699, "LDA": 0.697, "PBE0": 0.699, "ωB97M-V": 0.699, "Hartree–Fock": 0.699, "MP2": 0.698, "CCSD(T)": 0.699}, {"member": "Re", "r²SCAN": 0.706, "LDA": 0.705, "PBE0": 0.706, "ωB97M-V": 0.706, "Hartree–Fock": 0.707, "MP2": 0.706, "CCSD(T)": 0.707}, {"member": "Os", "r²SCAN": 0.711, "LDA": 0.709, "PBE0": 0.71, "ωB97M-V": 0.711, "Hartree–Fock": 0.712, "MP2": 0.711, "CCSD(T)": 0.711}, {"member": "Pt", "r²SCAN": 0.72, "LDA": 0.719, "PBE0": 0.72, "ωB97M-V": 0.72, "Hartree–Fock": 0.721}, {"member": "Au", "r²SCAN": 0.726, "LDA": 0.725, "PBE0": 0.726, "ωB97M-V": 0.726, "Hartree–Fock": 0.727}, {"member": "Hg", "r²SCAN": 0.732, "LDA": 0.73, "PBE0": 0.732, "ωB97M-V": 0.732, "Hartree–Fock": 0.733}, {"member": "Tl", "r²SCAN": 0.736, "LDA": 0.735, "PBE0": 0.736, "ωB97M-V": 0.736, "Hartree–Fock": 0.738}, {"member": "Pb", "r²SCAN": 0.741, "LDA": 0.739, "PBE0": 0.74, "ωB97M-V": 0.741, "Hartree–Fock": 0.742, "MP2": 0.741, "CCSD(T)": 0.741}, {"member": "Bi", "r²SCAN": 0.745, "LDA": 0.743, "PBE0": 0.744, "ωB97M-V": 0.745, "Hartree–Fock": 0.746, "MP2": 0.745, "CCSD(T)": 0.745}], "agreement": {"margin": 0.005, "all methods but Hartree–Fock": {"on_each_member's_sign": {"agree": 67, "disagree": 0}, "on_each_pair's_order": {"agree": 2137, "disagree": 0, "too_close_to_tell": 74}}, "all methods": {"on_each_member's_sign": {"agree": 67, "disagree": 0}, "on_each_pair's_order": {"agree": 2137, "disagree": 0, "too_close_to_tell": 74}}, "LDA against r²SCAN": {"on_each_member's_sign": {"agree": 67, "disagree": 0}, "on_each_pair's_order": {"agree": 2137, "disagree": 0, "too_close_to_tell": 74}, "mean_difference": -0.00134, "mean_absolute_difference_as_percent_of_the_mean_size": 0.2, "mean_absolute_difference_in_changes_between_members_as_percent_of_their_mean_size": 0.4}, "PBE0 against r²SCAN": {"on_each_member's_sign": {"agree": 67, "disagree": 0}, "on_each_pair's_order": {"agree": 2140, "disagree": 0, "too_close_to_tell": 71}, "mean_difference": -0.000194, "mean_absolute_difference_as_percent_of_the_mean_size": 0.0, "mean_absolute_difference_in_changes_between_members_as_percent_of_their_mean_size": 0.2}, "ωB97M-V against r²SCAN": {"on_each_member's_sign": {"agree": 67, "disagree": 0}, "on_each_pair's_order": {"agree": 2140, "disagree": 0, "too_close_to_tell": 71}, "mean_difference": 0.000134, "mean_absolute_difference_as_percent_of_the_mean_size": 0.0, "mean_absolute_difference_in_changes_between_members_as_percent_of_their_mean_size": 0.2}, "MP2 against r²SCAN": {"on_each_member's_sign": {"agree": 61, "disagree": 0}, "on_each_pair's_order": {"agree": 1766, "disagree": 0, "too_close_to_tell": 64}, "mean_difference": 0.00023, "mean_absolute_difference_as_percent_of_the_mean_size": 0.1, "mean_absolute_difference_in_changes_between_members_as_percent_of_their_mean_size": 0.4}, "CCSD(T) against r²SCAN": {"on_each_member's_sign": {"agree": 61, "disagree": 0}, "on_each_pair's_order": {"agree": 1766, "disagree": 0, "too_close_to_tell": 64}, "mean_difference": 0.000426, "mean_absolute_difference_as_percent_of_the_mean_size": 0.1, "mean_absolute_difference_in_changes_between_members_as_percent_of_their_mean_size": 0.4}, "Hartree–Fock against r²SCAN": {"on_each_member's_sign": {"agree": 67, "disagree": 0}, "on_each_pair's_order": {"agree": 2141, "disagree": 0, "too_close_to_tell": 70}, "mean_difference": 0.00113, "mean_absolute_difference_as_percent_of_the_mean_size": 0.2, "mean_absolute_difference_in_changes_between_members_as_percent_of_their_mean_size": 0.5}}}]}